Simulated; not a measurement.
{"what": "Decomposition of Mo(PhMe)2 in the gas", "formula": "MoC14H16", "abbreviations": {"PhMe": "toluene, C7H8"}, "about": "The first step by which one uncharged molecule falls into two, in the gas, which competes with atomic layer deposition. Routes of several steps, chains of radicals, reactions between molecules and those on surfaces weren't searched, and any of them can be far faster. The molecule is a precursor, a co-reactant or a possible by-product of a cycle that deposits a conductor, and may never have been made. Formulas show which atoms are joined, and no multiple bonds.", "method": {"program": "The DFT code, in Gaussian basis sets, with all electrons and scalar relativity (X2C), but for the values that are marked as in plane waves.", "search": "The learned potential OrbMol-v2 searched each species' shapes, conformers and spins. It also ranked the breaking of every bond outside a ring, and the usual eliminations, in which an atom or group moves through a ring of up to six to another that then leaves. It sought the saddles of up to six with low products. DFT followed the loss of each ligand from a metal, and what the potential found likeliest of the rest. Retro-ene steps, those that break two bonds of a ring, and most within one alkyl group weren't searched.", "structures": "The lowest few forms of each low spin, and the saddles, were relaxed in PBE0-D3(BJ), which also gave the harmonic vibrations. That used x2c-TZVPPall on C and H, and the energies' basis on other atoms.", "energies": "Single points on those structures, each with a search for lower electronic states, in x2c-TZVPPall (quadruple zeta from K on) with added diffuse functions, and with no counterpoise correction. Open shells are unrestricted, and so is a singlet where that lowers it. Each species has the spin that is lowest in ωB97M-V, which is the main method, and a saddle has the molecule's. ωB97M(2) is a double hybrid, which can fail badly for a partly filled d shell.", "CCSD(T)": "On restricted Hartree–Fock orbitals, in x2c-TZVPPall, plus MP2's change on going to x2c-QZVPPall with added diffuse functions. Hf to Hg instead have cc-pwCVTZ-PP and cc-pwCVQZ-PP, with core potentials. The valence is correlated, with any shells just under it. It isn't extrapolated to a complete basis.", "plane_waves": "Four functionals that are used on metals' surfaces are shown for comparison, and enter no rate. They are PAW single points on the same structures and spins, with 10 Å or more between periodic images, and cutoffs centred on 510 or 570 eV. RPBE has no dispersion, and optB88-vdW is close kin to rev-vdW-DF2, so their agreement shows little.", "thermal_terms": "An ideal gas of rigid rotors with unscaled harmonic vibrations, in one conformer. The entropy of modes under about 100 cm⁻¹ is damped by Grimme's formula. All the methods share these terms, and the spin–orbit shift.", "charges_and_bond_orders": "Intrinsic charges come from the DFT code's own form of intrinsic atomic orbitals, and bond orders are Wiberg–Mayer indices in similar orbitals.", "rates": "A channel with a saddle has transition-state theory's rate, with no tunnelling. One without is a rough ceiling, as no path was calculated: the equilibrium constant, times the rate at which its products would rejoin at every collision of hard spheres 5 Å across. That ceiling and kT/h cap every channel. A barrier to rejoining, a change of spin or the need to line up can make the real rate lower by powers of ten. Each is then slowed to 100 Pa of N2 by Lindemann and Hinshelwood's formula, with strong collisions and harmonic states. They're forward rates alone, and an error of 10 kJ/mol changes one 8-fold at 300 °C. The shared entropies' error can be tenfold too, and isn't in the spread."}, "check_against_measurements": "On 25 measured binding enthalpies of neutral ligands (mostly CO on transition metals, and amines and ethers on group 13), ωB97M-V is off by a mean of 13 kJ/mol (12%), and misses the marks that were set beforehand. On 36 measured main-group bond enthalpies (nearly all to H, halogens or alkyls, and none of them to Ga or In), ωB97M-V is off by a mean of 10 kJ/mol (3.1%), and passes the marks that were set beforehand. Those had too few cases like this molecule's fastest channel to check it. Against 5 measured rates of silanes' and aluminium alkyls' eliminations at high pressure, the rates were off by a mean factor of 18.1 in ωB97M-V, 19.8 in PBE0-D3(BJ) and 86.0 in r²SCAN-D4. As free-energy barriers, in ωB97M-V, 8 differences between them of over 0.2 eV (0.68 on average) were 29% off, and 100% had the right sign. So ωB97M-V missed our pass mark (tenfold, with differences under 50% off and 85% right in sign). No transition metal's rate was checked, nor the slowing at low pressure.", "searched": {"starts_of_the_molecule": 50, "channels_ranked_by_the_learned_potential": 6, "saddles_sought": 0, "saddles_that_it_found": 0}, "doubts": ["Some of these results are doubtful; see the notes after them."], "channels": [{"reaction": "Mo(PhMe)2 → Mo(PhMe) + PhMe", "how": "a ligand leaves the metal", "products_less_the_molecule": {"enthalpy_at_298_K_kJ_per_mol": {"ωB97M-V": 339.7, "PBE0-D3(BJ)": 350.2, "r²SCAN-D4": 354.2, "ωB97M(2)": 388.2, "CCSD(T)": 378.8}, "agreement": "They agree on its sign, and span 49 kJ/mol, or 14% of ωB97M-V's.", "the_same_in_plane_waves": {"rev-vdW-DF2": 356.2, "r²SCAN+rVV10": 362.8, "optB88-vdW": 348.4, "RPBE": 270.2}, "spin–orbit_shift_within_those_kJ_per_mol (self-consistent two-component PBE0's)": -0.6, "PBE0-D3(BJ)_entropy_at_298_K_and_1_bar_J_per_mol_K": 207}, "ceiling_on_the_forward_rate_at_300_°C": {"log10_per_s_in_100_Pa_of_N2": {"ωB97M-V": -10.5, "PBE0-D3(BJ)": -11.4, "r²SCAN-D4": -11.8, "ωB97M(2)": -14.9, "CCSD(T)": -14.0}, "in_ωB97M-V": {"at_high_pressure": {"log10_per_s": -10.5, "Arrhenius_energy_kJ_per_mol": 335, "log10_of_the_prefactor_per_s": 20.1}, "log10_of_the_share_of_10_Pa_of_this_reactant_that_this_step_alone_would_split_at_equilibrium": -8.1}}}, {"reaction": "Mo(PhMe)2 → Mo(cyclo[C(CH2)CHCHCHCHCH])(PhMe) + H", "how": "a covalent bond breaks", "products_less_the_molecule": {"enthalpy_at_298_K_kJ_per_mol": {"ωB97M-V": 361.4, "PBE0-D3(BJ)": 352.5, "r²SCAN-D4": 345.5, "ωB97M(2)": 380.3}, "agreement": "They agree on its sign, and span 35 kJ/mol, or 10% of ωB97M-V's.", "the_same_in_plane_waves": {"rev-vdW-DF2": 357.6, "r²SCAN+rVV10": 345.8, "optB88-vdW": 352.0, "RPBE": 327.5}, "spin–orbit_shift_within_those_kJ_per_mol (self-consistent two-component PBE0's)": 0.1, "PBE0-D3(BJ)_entropy_at_298_K_and_1_bar_J_per_mol_K": 132}, "ceiling_on_the_forward_rate_at_300_°C": {"log10_per_s_in_100_Pa_of_N2": {"ωB97M-V": -15.4, "PBE0-D3(BJ)": -14.6, "r²SCAN-D4": -14.0, "ωB97M(2)": -17.1}, "in_ωB97M-V": {"at_high_pressure": {"log10_per_s": -15.4, "Arrhenius_energy_kJ_per_mol": 363, "log10_of_the_prefactor_per_s": 17.6}, "log10_of_the_share_of_10_Pa_of_this_reactant_that_this_step_alone_would_split_at_equilibrium": -11.0}}}], "these_channels_together": {"conditions": "10 Pa of the vapour in 100 Pa of N2. In ωB97M-V at 300 °C the fastest is Mo(PhMe)2 → Mo(PhMe) + PhMe, which has only a ceiling. It's for single molecules, with no oligomer counted.", "fastest_of_them_at_300_°C": "the same in every method", "log10_of_the_ceiling_on_the_forward_rate_per_s": {"100 °C": {"ωB97M-V": -26.9, "PBE0-D3(BJ)": -28.4, "r²SCAN-D4": -29.0, "ωB97M(2)": -33.7, "CCSD(T)": -32.4}, "200 °C": {"ωB97M-V": -16.9, "PBE0-D3(BJ)": -18.1, "r²SCAN-D4": -18.5, "ωB97M(2)": -22.3, "CCSD(T)": -21.3}, "300 °C": {"ωB97M-V": -10.5, "PBE0-D3(BJ)": -11.4, "r²SCAN-D4": -11.8, "ωB97M(2)": -14.9, "CCSD(T)": -14.0}, "400 °C": {"ωB97M-V": -5.9, "PBE0-D3(BJ)": -6.8, "r²SCAN-D4": -7.1, "ωB97M(2)": -9.7, "CCSD(T)": -9.0}}, "spread_across_methods_in_powers_of_ten": {"100 °C": 6.8, "200 °C": 5.4, "300 °C": 4.4, "400 °C": 3.8}, "°C_at_which_the_ceiling_on_the_forward_rate_reaches_0.01_per_s": {"ωB97M-V": 520, "PBE0-D3(BJ)": 545, "r²SCAN-D4": 555, "ωB97M(2)": 640, "CCSD(T)": 615}, "°C_at_which_Mo(PhMe)2 → Mo(PhMe) + PhMe_alone_would_split_1%_of_10_Pa_of_its_reactant_at_equilibrium": {"ωB97M-V": 675, "PBE0-D3(BJ)": 705, "r²SCAN-D4": 720, "ωB97M(2)": "over 800", "CCSD(T)": 785}}, "species": [{"species": "Mo(PhMe)2", "spin_in_ωB97M-V": "singlet", "spins_relaxed_in_DFT": ["singlet"], "in_PBE0-D3(BJ)": {"ligands": [{"ligand": "PhMe", "count": 2, "distances_Å": {"Mo–C": [2.262, 2.262, 2.263, 2.264, 2.264, 2.276]}, "summed_bond_order": 2.02, "intrinsic_charge_e": -0.19}], "centre's_charge_e": {"intrinsic": 0.37, "Bader": 0.95}, "dipole_moment_D": 0.43, "highest_filled_level_eV": -4.03, "orbital_gap_eV": 3.51, "zero_point_energy_kJ_per_mol": 680.6, "entropy_at_298_K_J_per_mol_K": 462, "atoms_Å": "Mo 0.000 0.000 0.000; C 0.812 -1.579 -2.950; H 0.142 -0.971 -3.559; H 0.856 -2.578 -3.395; H 1.811 -1.145 -3.007; C 0.337 -1.647 -1.534; C 1.255 -1.822 -0.469; H 2.316 -1.860 -0.684; C 0.807 -1.930 0.867; H 1.524 -2.050 1.669; C -0.574 -1.859 1.155; H -0.920 -1.924 2.179; C -1.502 -1.691 0.103; H -2.561 -1.628 0.318; C -1.046 -1.585 -1.230; H -1.759 -1.440 -2.032; C 1.058 2.022 -2.579; H 1.244 3.074 -2.812; H 1.988 1.475 -2.740; H 0.318 1.649 -3.289; C 0.578 1.863 -1.172; C 1.498 1.691 -0.108; H 2.558 1.628 -0.327; C 1.053 1.583 1.228; H 1.769 1.438 2.027; C -0.329 1.645 1.518; H -0.675 1.545 2.539; C -1.258 1.823 0.469; H -2.318 1.863 0.683; C -0.804 1.929 -0.865; H -1.520 2.049 -1.669"}}, {"species": "Mo(PhMe)", "spin_in_ωB97M-V": "singlet", "spins_relaxed_in_DFT": ["singlet", "triplet", "quintet", "septet"], "in_PBE0-D3(BJ)": {"ligands": [{"ligand": "PhMe", "count": 1, "distances_Å": {"Mo–C": [2.155, 2.155, 2.155, 2.155, 2.157, 2.158]}, "summed_bond_order": 3.37, "intrinsic_charge_e": -0.42}], "centre's_charge_e": {"intrinsic": 0.42, "Bader": 0.79}, "atoms_Å": "Mo 0.000 0.000 0.000; C 1.320 2.582 -1.646; H 2.031 2.795 -2.451; H 0.360 3.017 -1.933; H 1.674 3.100 -0.751; C 1.200 1.109 -1.410; C 2.054 0.450 -0.474; H 2.762 1.035 0.103; C 1.922 -0.946 -0.225; H 2.531 -1.419 0.537; C 0.942 -1.705 -0.925; H 0.801 -2.755 -0.695; C 0.095 -1.062 -1.872; H -0.691 -1.623 -2.366; C 0.231 0.335 -2.116; H -0.454 0.832 -2.795"}}, {"species": "PhMe", "spin_in_ωB97M-V": "singlet", "in_PBE0-D3(BJ)": {"bond_lengths_Å": {"C–H": [1.08, 1.09], "C–C": [1.39, 1.5]}, "atoms_Å": "C 0.000 0.000 0.000; H 0.187 -0.444 -0.978; H 0.104 -0.781 0.755; H -1.042 0.332 0.016; C 0.930 1.144 0.266; C 1.217 1.540 1.570; H 0.779 0.996 2.399; C 2.055 2.615 1.820; H 2.267 2.905 2.843; C 2.625 3.316 0.767; H 3.282 4.155 0.961; C 2.351 2.929 -0.535; H 2.794 3.465 -1.366; C 1.512 1.852 -0.780; H 1.306 1.553 -1.802"}}, {"species": "Mo(cyclo[C(CH2)CHCHCHCHCH])(PhMe)", "spin_in_ωB97M-V": "doublet", "spins_relaxed_in_DFT": ["doublet", "quartet"], "in_PBE0-D3(BJ)": {"ligands": [{"ligand": "cyclo[C(CH2)CHCHCHCHCH]", "count": 1, "distances_Å": {"Mo–C": [2.277, 2.283, 2.286, 2.298, 2.31]}, "summed_bond_order": 1.74, "intrinsic_charge_e": -0.5}, {"ligand": "PhMe", "count": 1, "distances_Å": {"Mo–C": [2.222, 2.226, 2.227, 2.234, 2.257, 2.276]}, "summed_bond_order": 2.37, "intrinsic_charge_e": -0.26}], "centre's_charge_e": {"intrinsic": 0.76, "Bader": 1.21}, "atoms_Å": "Mo 0.000 0.000 0.000; C -0.960 -3.482 1.267; H -1.980 -3.810 1.117; H -0.423 -3.869 2.123; C -0.384 -2.601 0.429; C -1.068 -1.932 -0.681; H -2.141 -2.047 -0.772; C -0.358 -1.399 -1.772; H -0.891 -1.082 -2.659; C 1.035 -1.163 -1.670; H 1.582 -0.712 -2.486; C 1.679 -1.472 -0.448; H 2.721 -1.217 -0.311; C 0.937 -2.003 0.626; H 1.447 -2.175 1.566; C 0.038 0.132 3.402; H -0.222 0.794 4.232; H 1.090 -0.137 3.505; H -0.558 -0.777 3.490; C -0.216 0.812 2.095; C 0.830 1.499 1.415; H 1.824 1.512 1.841; C 0.584 2.150 0.168; H 1.391 2.660 -0.341; C -0.710 2.125 -0.399; H -0.891 2.590 -1.359; C -1.732 1.380 0.228; H -2.699 1.282 -0.244; C -1.487 0.736 1.485; H -2.266 0.147 1.949"}}, {"species": "H", "spin_in_ωB97M-V": "doublet"}], "relaxed_again_in_plane_waves": {"method": "From the same search, relaxed in rev-vdW-DF2 with the spin held, and with vibrations by finite differences. Its entropy is harmonic, at 1 bar, with softer modes raised to 50 cm⁻¹.", "species": [{"species": "Mo(PhMe)2", "in_rev-vdW-DF2": {"spin": "singlet", "entropy_at_298_K_J_per_mol_K": 476, "wavenumbers_cm⁻¹_(imaginary_as_negative)": "28 100 110 158 160 172 215 299 304 316 335 344 369 374 401 409 437 452 480 510 534 592 610 619 629 758 767 777 792 797 813 817 845 867 882 891 892 953 957 968 974 983 986 1006 1019 1037 1044 1106 1114 1122 1125 1185 1188 1276 1280 1358 1363 1365 1378 1382 1391 1421 1428 1428 1428 1438 1442 1444 1468 1491 1511 2926 2927 2984 2985 3014 3016 3052 3052 3053 3053 3062 3062 3066 3067 3073 3074"}}]}, "notes_on_the_results": {"doubts": ["ωB97M-V's energy of Mo(PhMe)2 → Mo(PhMe) + PhMe is 39 kJ/mol below CCSD(T)'s 384 (both electronic), so the main value is unsure."]}, "run_times": ["search over shapes, conformers and spins, with the learned potential OrbMol-v2, 2 runs (30 to 31 atoms): 139 to 275 s each on 16 vCPUs (AMD EPYC, Intel Xeon).", "rev-vdW-DF2 relaxations and vibrations in plane waves, in the DFT code (31 atoms): 2,234 s on 16 vCPUs (AMD EPYC).", "single points in four functionals in plane waves, in the DFT code, 3 runs (30 to 31 atoms): 104 to 168 s each on 16 vCPUs (AMD EPYC).", "PBE0-D3(BJ) relaxations and vibrations, in the DFT code, 2 runs (30 to 31 atoms): 474 to 1,063 s each on 16 vCPUs (AMD EPYC).", "single points in four functionals, with PBE0's charges and bond orders, in the DFT code, 2 runs (30 to 31 atoms): 435 to 552 s each on 16 vCPUs (AMD EPYC).", "survey of the ways to fall apart, with the learned potential OrbMol-v2 (31 atoms): 65 s on 16 vCPUs (AMD EPYC).", "PBE0 single points without and with spin–orbit coupling, in the DFT code, 2 runs (30 to 31 atoms): 45 to 208 s each on 16 vCPUs (AMD EPYC).", "CCSD(T) in a triple-zeta basis, and MP2 in a quadruple-zeta one, in the DFT code (31 atoms): 119 s on one H200.", "search over shapes, conformers and spins, with the learned potential OrbMol-v2, 2 runs (15 to 16 atoms): 25 to 120 s each on 4 vCPUs (AMD EPYC).", "PBE0-D3(BJ) relaxations and vibrations, in the DFT code (16 atoms): 553 s on 8 vCPUs (AMD EPYC).", "single points in four functionals, with PBE0's charges and bond orders, in the DFT code (16 atoms): 932 s on 8 vCPUs (AMD EPYC).", "PBE0 single points without and with spin–orbit coupling, in the DFT code, 3 runs (1 to 16 atoms): 4 to 80 s each on 4 vCPUs (AMD EPYC).", "CCSD(T) in a triple-zeta basis, and MP2 in a quadruple-zeta one, in the DFT code, 2 runs (15 to 16 atoms): 137 to 305 s each on 16 vCPUs (AMD EPYC, Intel Xeon).", "single points in four functionals in plane waves, in the DFT code, 3 runs (1 to 16 atoms): 71 to 422 s each on 8 vCPUs (AMD EPYC).", "PBE0-D3(BJ) relaxations and vibrations, in the DFT code, 2 runs (1 to 15 atoms): 3 to 78 s each on 4 vCPUs (AMD EPYC).", "single points in four functionals, with PBE0's charges and bond orders, in the DFT code, 2 runs (1 to 15 atoms): 4 to 61 s each on 4 vCPUs (AMD EPYC).", "CCSD(T), with no result as it ran out of memory: 104 s on one H200.", "CCSD(T), not tried on CPUs once it had given no value on a GPU: 1 s on 4 vCPUs (AMD EPYC).", "CCSD(T) in a triple-zeta basis, and MP2 in a quadruple-zeta one, in the DFT code (1 atoms): 2 s on 4 vCPUs (AMD EPYC)."]}